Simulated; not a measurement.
{"formula": "Ca4RhP", "space_group": "P4/mmm", "property": "plasma frequency and Fermi velocity", "method": {"name": "r²SCAN", "program": "The DFT code and BoltzTraP2 26.3.1", "known_error": "In our tests on 28 metals, its plasma frequencies missed the measured ones by 13% in the median and were mostly too high, most of all in the magnets Fe and FeSn, at 1.7 and 2.6 times the measured."}, "notes": ["BoltzTraP2 interpolated the bands from 1995 irreducible k-points. The sums over the Fermi surface are at 300 K, without spin–orbit coupling. The plasma frequency is Drude's, unscreened. All electrons are taken to have one mean free path λ, which isn't calculated. Correlations that make electrons heavier are left out.", "These are the figures of the magnetic order that is given, and can change much with that order."], "caution": "The crystal's structure or ground state is in some doubt; see the notes after the results.", "structure": {"cell": {"a": 4.848, "c": 6.959}, "sites": [["Ca", "4i", 0, 0.5, 0.2442], ["Rh", "1a", 0, 0, 0], ["P", "1d", 0.5, 0.5, 0.5]], "relaxed_in": "r²SCAN", "starting_structure": "a calculated one from the Open Quantum Materials Database"}, "values": {"plasma_frequency_eV": 3.18, "rms_fermi_velocity_1e5_m_per_s": 4.13, "resistivity_times_mean_free_path_1e-16_ohm_m2": 21.1, "lowest_plasma_frequency_eV": 2.36, "highest_plasma_frequency_eV": 3.52, "resistivity_times_mean_free_path_along_best_axis_1e-16_ohm_m2": 17.9, "resistivity_times_mean_free_path_along_worst_axis_1e-16_ohm_m2": 33.0, "spin_polarisation_of_current_percent": 4}, "ground_state": {"method": "r²SCAN", "program": "dft", "energy_above_hull_meV_per_atom": 81, "magnetic_order": "ferromagnetic", "kind_of_order_is_decided_in_this_method": false}, "notes_on_the_results": {"notes": ["The plasma frequency is 3.52 eV in the ab plane and 2.36 along c, with a root mean square of 3.18.", "The resistivity times λ is 17.9 × 10⁻¹⁶ Ω m² in the ab plane and 33.0 along c, with a harmonic mean of 21.1.", "The mean plasma frequency is 2.30 eV for the majority spin and 2.20 eV for the minority spin, which add in squares. In these sums the two spins have 0.36 and 0.26 states per eV and atom, with root-mean-square velocities of 3.89 and 4.46 × 10⁵ m/s. With one relaxation time, the current's spin polarisation is 4%, in favour of the majority spin.", "The remaining notes are on the crystal's structure and ground state.", "The magnetic order is undecided, since no order with opposed spins was tried. DFT often gives a metal weak moments that the real one lacks, so this one's may not be real."]}, "run_times": {"this_property": ["r²SCAN single point with band energies, 10 runs (6 atoms, 500 k-points, spin-polarised): from 13 s (bands at 135 k-points) to 25 s (bands at 997 k-points) on 16 vCPUs (AMD EPYC), summing to 3.0 min.", "BoltzTraP2, band interpolation and Boltzmann transport, 5 runs (6 atoms, 6 bands): from 4 s (60 irreducible k-points) to 35 s (1,995 irreducible k-points) on 4 vCPUs (AMD EPYC), summing to 55 s.", "Together these used 51 vCPU-minutes."]}}